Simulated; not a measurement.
{"formula": "Mg2Pd5InSi2", "space_group": "P4/mbm", "property": "electric field gradients and quadrupole couplings", "method": {"name": "r²SCAN", "program": "our DFT code", "known_error": "In our tests on 74 crystals, 83 quadrupole couplings of various elements lay typically 10% from the measured ones, and within 25% four times in five, though small ones can be far off."}, "notes": ["The gradients are for atoms at rest. Vzz is the tensor's principal value of largest size. A coupling is the size of eQVzz/h, for the isotope's tabulated quadrupole moment Q (Stone, IAEA, INDC(NDS)-0833, 2021). A site's number counts its element's sites in the structure's order.", "Spin–orbit coupling is left out, which can move the gradients at and beside In. In our tests it moved some heavy elements' by next to nothing, and Bi's in Bi₂Se₃ by over half."], "caution": "Some of these results are doubtful; see the notes after them.", "structure": {"cell": {"a": 9.677, "c": 3.471}, "sites": [["Mg", "4g", 0.172, 0.672, 0], ["Pd", "2c", 0, 0.5, 0.5], ["Pd", "8j", 0.0726, 0.2118, 0.5], ["In", "2a", 0, 0, 0], ["Si", "4g", 0.3735, 0.8735, 0]], "relaxed_in": "r²SCAN", "starting_structure": "a calculated one from the Alexandria database"}, "values": {"sites": {"Mg": {"Vzz_1e21_V_per_m2": -0.84, "asymmetry": 0.67, "isotope": "25Mg", "quadrupole_coupling_size_MHz": 4.03, "highest_NQR_line_MHz": 1.13}, "Pd1": {"Vzz_1e21_V_per_m2": 4.38, "asymmetry": 0.36, "isotope": "105Pd", "quadrupole_coupling_size_MHz": 69.9, "highest_NQR_line_MHz": 20.5}, "Pd2": {"Vzz_1e21_V_per_m2": 5.01, "asymmetry": 0.22, "isotope": "105Pd", "quadrupole_coupling_size_MHz": 80.0, "highest_NQR_line_MHz": 23.8}, "In": {"Vzz_1e21_V_per_m2": -1.18, "asymmetry": 0.0, "Vzz_axis": "along c", "isotope": "115In", "quadrupole_coupling_size_MHz": 22.1, "highest_NQR_line_MHz": 3.68}, "Si": {"Vzz_1e21_V_per_m2": -1.66, "asymmetry": 0.22}}}, "ground_state": {"method": "r²SCAN", "program": "our DFT code", "energy_above_hull_meV_per_atom": 60, "magnetic_order": "none"}, "notes_on_the_results": {"notes": ["By Löwdin's projections, In's p orbital along the axis of Vzz holds 0.78 electrons, and the two across it 0.86 each on average. These counts move charge from anions to cations, so they compare only between sites with like neighbours, and to about 0.03 electron. In our tests an imbalance of under 0.2 electron followed the gradient poorly.", "The gradient at Pd1 and Pd2 is what is left of large parts that cancel. In our repeats of gradients over 0.3 × 10²¹ V/m² that passed our other checks, our DFT code's and VASP's sizes differed by over a quarter at 3 of 36 sites of Pd and 12 of 55 of Pt.", "At Mg, Pd1, Pd2 and Si, a coarser mesh of k-points may change the gradient by up to a quarter, or by 0.04 × 10²¹ V/m² where it is small."]}, "run_times": {"this_property": ["Our DFT code, r²SCAN single point with electric field gradients, 2 runs (20 atoms): 21 s (288 k-points) and 29 s (576 k-points) on 16 vCPUs (Intel Xeon).", "Our DFT code, r²SCAN single point (20 atoms, 288 k-points): 41 s on 16 vCPUs (Intel Xeon).", "Together these used 24 vCPU-minutes."]}}